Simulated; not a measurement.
{"formula": "RbBaSb", "space_group": "P6_3/mmc", "property": "relaxed structure and formation energy", "method": {"name": "r²SCAN+rVV10", "program": "dft"}, "notes": ["A learned potential took the relaxation's first steps, and DFT finished it. No distortion of lower symmetry was looked for, except any that an order of spins or orbitals brings, so the crystal may be unstable against one.", "The values with spin–orbit coupling rest on a further run, with no atom moved. All the others leave it out.", "The hull is built from a list of measured and predicted phases of these elements, in the same method. Most of those were relaxed by a learned potential and then loosely by DFT, which in a few left the potential's cell as it was.", "The formation energy is relative to bcc Rb, bcc Ba and rhombohedral Sb.", "Without spin–orbit coupling, a narrow gap in r²SCAN+rVV10 of a compound of Sb, Te, Hg or Tl can be too wide as well as too narrow."], "caution": "Some of these results are doubtful; see the notes after them.", "values": {"formation_energy_eV_per_atom": -1.018, "energy_above_hull_meV_per_atom": 0, "cohesive_energy_eV_per_atom": 2.97, "band_gap_eV": 0.7, "gap_is_direct": false, "least_direct_gap_eV": 1.02, "density_g_per_cm3": 4.82, "volume_Å3_per_atom": 39.59, "magnetic_order": "none", "formation_energy_with_spin_orbit_eV_per_atom": -1.019, "band_gap_with_spin_orbit_eV": 0.67, "least_direct_gap_with_spin_orbit_eV": 1.0, "dimensions_of_bonding": 3, "is_polar": false, "nearest_neighbours_Å": {"Ba–Sb": 3.5, "Rb–Rb": 3.72}, "neighbours": {"Rb": "2 Rb at 3.72 Å, 6 Ba at 3.97 Å and 6 Sb at 3.97 Å", "Ba": "5 Sb (3 at 3.50 and 2 at 3.72 Å) and 6 Rb at 3.97 Å", "Sb": "5 Ba (3 at 3.50 and 2 at 3.72 Å) and 6 Rb at 3.97 Å"}, "lowest_mixture_of_other_formulas": [{"formula": "Ba3Sb2", "space_group": "Pnma", "share_of_atoms": 0.556, "formation_energy_eV_per_atom": -1.299, "structure_is_from": "our own calculations"}, {"formula": "Rb3Sb", "space_group": "Fm-3m", "share_of_atoms": 0.444, "formation_energy_eV_per_atom": -0.517, "structure_is_from": "the Materials Project"}], "energy_above_that_mixture_meV_per_atom": -67}, "structure": {"cell": {"a": 6.07, "c": 7.444}, "sites": [["Rb", "2a", 0, 0, 0], ["Ba", "2c", "1/3", "2/3", 0.25], ["Sb", "2d", "1/3", "2/3", 0.75]], "relaxed_in": "r²SCAN+rVV10", "before_relaxation": {"source": "a calculated one from the Alexandria database", "space_group": "P6_3/mmc", "cell": {"a": 6.148, "c": 7.591}, "sites": [["Rb", "2a", 0, 0, 0], ["Ba", "2c", "1/3", "2/3", 0.25], ["Sb", "2d", "1/3", "2/3", 0.75]]}}, "notes_on_the_results": {"notes": ["With a gap as narrow as this crystal's, r²SCAN+rVV10 can put the wrong valley lowest, as it does in Ge.", "Another structure of this formula, one from OQMD in space group Pnma, lies 27 meV per atom above the crystal.", "The relaxed crystal is itself among the listed phases, one from Alexandria.", "No moments survive from a start with parallel spins.", "The band gap is indirect, from Γ to K. The least direct gap lies at Γ."], "on_the_method": {"known_error": "On compounds with a large volume per atom in our tests, it missed measured formation enthalpies by 0.06 eV per atom and volumes by 1.7% on average. Its competing phases and elements may have used any of our builds. Put on one zero, their energies agreed within 0.13 meV per atom in nine of ten, but about one magnetic run in fifty ended in another state."}}, "run_times": {"relaxation_and_ground_state": ["The learned potential PET-MAD, first guess at the structure, which DFT may not use (6 atoms): 12 s on 4 vCPUs (AMD EPYC).", "r²SCAN+rVV10 single point, 2 runs (6 atoms): 9 s (4×4×4 k-mesh) and 11 s (48 k-points, spin-polarised) on 4 vCPUs (Intel Xeon).", "r²SCAN+rVV10 relaxation, 2 runs (6 atoms): 14 s (100 k-points, 5 steps) and 19 s (180 k-points, 2 steps) on 4 vCPUs (Intel Xeon).", "r²SCAN+rVV10 single point with band energies, 2 runs (6 atoms, 5×5×5 k-mesh): 10 s (bands at 6 k-points) and 33 s (bands at 69 k-points) on 4 vCPUs (Intel Xeon).", "r²SCAN+rVV10+SOC single point with band energies (6 atoms, 4×4×4 k-mesh, bands at 8 k-points): 28 s on 4 vCPUs (Intel Xeon).", "Together these used 9.1 vCPU-minutes."]}}